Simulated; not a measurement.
{"formula": "Cs2NbF6", "space_group": "Cmcm", "property": "band gap", "method": {"name": "HSE06, without phonons or spin–orbit coupling", "program": "dft", "known_error": "In our one test on a magnet of a 4d or 5d metal HSE06's gap was about 2 eV wider than the measured one, and in 44 magnetic insulators of 3d metals it missed by 0.7 eV on average."}, "notes": ["An atomic sphere holds only a third to three quarters of a 4d or 5d ion's spin.", "Coordinates of k are in the reciprocal axes of the conventional cell.", "The remaining notes are on the crystal's structure and ground state.", "r²SCAN can choose the wrong magnetic order, or give one to a crystal that really has none."], "caution": "The crystal's structure or ground state is in some doubt; see the notes after the results.", "structure": {"cell": {"a": 6.434, "b": 14.754, "c": 7.327}, "sites": [["Cs", "4c", 0, 0.047, 0.25], ["Cs", "4c", 0, 0.7296, 0.25], ["Nb", "4c", 0, 0.3871, 0.25], ["F", "4c", 0, 0.2546, 0.25], ["F", "4c", 0, 0.5167, 0.25], ["F", "16h", 0.2308, 0.3821, 0.0636]], "relaxed_in": "r²SCAN", "starting_structure": "a guess, made by putting other elements into another crystal's structure, and relaxing or resizing it with learned potentials"}, "values": {"band_gap_eV": 2.39, "gap_type": "direct", "valence_top_at": "zone-boundary point k = (0.5, 0.5, 0)", "conduction_bottom_at": "zone-boundary point k = (0.5, 0.5, 0)", "least_direct_gap_eV": 2.39, "sizes_of_the_largest_moments_within_atomic_spheres_μB": {"Nb": 0.46}}, "ground_state": {"method": "r²SCAN", "program": "dft", "energy_above_hull_meV_per_atom": 0, "band_gap_eV": 0.83, "magnetic_order": "ferromagnetic", "kind_of_order_is_decided_in_this_method": false}, "notes_on_the_results": {"notes": ["Both edges belong to the majority spin.", "The remaining notes are on the crystal's structure and ground state.", "The magnetic order is undecided, since the lowest states are too close to rank with confidence.", "The gap depends on the order: in r²SCAN and on the same k-points, another state, with opposed spins and no net moment, has a gap that is 0.06 eV wider."]}, "run_times": {"this_property": ["HSE06 single point with band energies (18 atoms, 36 k-points, bands at 4 k-points, spin-polarised): 25 s on 16 vCPUs (AMD EPYC)."]}}